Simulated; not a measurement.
{"material": "amorphous SiO₂/largely crystalline HfO₂ with an oxide layer of 75% Sn and 25% Nd", "family": "dipole layers between amorphous silica and largely crystalline hafnia", "design": {"dopant": "Sn", "codopant": "Nd", "share": 25}, "added_cations_1e14_per_cm2": {"Nd": 1.81, "Sn": 5.44}, "method": "Learned potentials made this structure. NEP89 quenched the two films, and PET-MAD relaxed them, and then, with every mass set to 25 u, melted the middle of the stack at 5000 K, held it at 3200 K for 4.5 ps, cooled it to 1400 K in 9 ps and then to 100 K, and relaxed it. r²SCAN in our DFT code at 500 eV (PAW, Γ point, dipole correction) then relaxed it for up to 12 steps, towards 0.12 eV/Å. Atoms tagged 0 stayed where the potentials put them, and those tagged 2 moved as one body. The undoped stacks' and crystalline oxides' values were calculated beforehand in our DFT code, with the same PAW files. A threshold shift is the vacuum step of a blank, which is the same stack with a layer of HfO₂, less this stack's. The learned potential is poor for open 4f shells, so it melted La in place of Nd, and only the DFT relaxation tells the two apart. There Nd is trivalent, with its 4f electrons held in the core, so their levels are left out of the gap.", "check_against_measurements": "This method missed its check: for six elements, differences between mean shifts were 0.32 V off, where 0.25 was allowed and predicting no change gives 0.44. That supports a large change's direction, and not its size. The other quantities are unchecked. No measured shift was compared for Nd. No measured shift was compared for Sn.", "limits": "There is no silicon channel, gate metal or fixed charge, and the layer was put at the interface by hand. The potentials have no explicit long-range electrostatics. PET-MAD's energies favour large dipoles more than r²SCAN's do, so it probably exaggerates differences between layers. The slab's free faces can set its gap. The melt's height is fixed by an assumed volume for each oxide, which the added thickness mostly repeats.", "note": "This is one small glass. Its step scatters from glass to glass by 0.6 to 1.2 V, depending on the layer, so only the mean of many is a prediction. A state's shares are as our DFT code divides it among the atoms, and another division would give other shares.", "caution": "Some of these results are doubtful; see the notes after them.", "zero_of_the_shifts": "The blank only adds HfO₂ to HfO₂, which should shift nothing, yet its vacuum step lies 0.26 ± 0.05 V from that of the stack with no layer, for an unknown cause. So the zero of these shifts is unsure by about that much, and those from the blank were mostly more negative than the measured ones. This layer's mean shift is negative from the blank and positive from the stack with no layer, so the calculation doesn't show which way it moves a threshold.", "threshold_shift_of_all_cells_V": {"mean": -0.174, "standard_error": 0.07, "cells": 122, "mean_from_the_stack_with_no_layer": 0.072}, "r2SCAN": {"vacuum_step_hafnia_less_silica_eV": -0.892, "slab_gap_eV": 1.385, "highest_filled_state_shares": {"O": 0.95, "Si": 0.0, "Hf": 0.05, "Sn": 0.0, "Nd": 0.0}, "lowest_empty_state_shares": {"O": 0.57, "Si": 0.02, "Hf": 0.01, "Sn": 0.39, "Nd": 0.01}, "threshold_shift_V": -0.398, "largest_force_left_eV_per_angstrom": 0.75, "dopants": {"Nd": {"effective_coordination_number": 5.02, "oxygen_bond_angstrom": 2.367, "share_of_its_oxygens_on_Si": 0.5, "share_of_its_oxygens_on_Hf": 0.1}, "Sn": {"effective_coordination_number": 4.77, "oxygen_bond_angstrom": 2.034, "share_of_its_oxygens_on_Si": 0.33, "share_of_its_oxygens_on_Hf": 0.38}}, "Si_O_Si_bridges": 43, "oxygens_on_one_Si": 10, "O_O_bonds": 0}, "structure_from_the_learned_potentials": {"cell_angstrom": [10.5, 10.5, 29.0], "elements": "O O O Si O Si Si Si Si O O O Si O O Si O O Si O Si O O Si O Si O Si O Si O O O O O Si O O Si O Si O O O O O O Si O O O O O O O Si O Si Si Si Si O Si O O O O O Si O O O O Hf O Hf Hf O O O O O O O O O Hf Hf O O O Hf O Hf O O O O Hf O Hf O O O Hf O Hf Hf O O O O Hf Hf Hf O Hf Hf O Hf O O O Hf Hf Hf O O O Hf O Hf O O O O O O O O Hf O O O O Sn O O Sn O O O Sn O Nd Nd O O Sn O O Sn O Sn O O O", "tags": "10100111100101111100001100001000111111010101001000010001111010110101010022122122122221112121112222212211211121221221111211112212122111212111122211111111111111111111111", "positions_angstrom": [[2.705, 5.399, 10.207], [8.64, 5.703, 7.451], [1.96, 9.752, 9.121], [5.654, 4.928, 6.642], [6.681, 10.021, 8.751], [5.36, 0.382, 8.632], [0.837, 6.63, 13.31], [2.929, 6.654, 11.26], [1.601, 4.838, 9.171], [6.353, 4.644, 8.088], [8.553, 8.902, 7.333], [0.769, 2.605, 12.107], [1.719, 0.686, 8.432], [7.192, 0.929, 11.305], [8.045, 8.993, 14.243], [8.781, 0.608, 11.072], [4.334, 9.646, 8.32], [9.412, 1.967, 10.467], [2.967, 1.622, 5.863], [2.766, 3.223, 5.552], [8.082, 9.222, 8.831], [2.188, 3.916, 7.921], [7.76, 7.82, 9.619], [0.4, 2.54, 10.542], [8.873, 7.211, 5.304], [7.969, 4.474, 8.298], [9.904, 9.843, 5.292], [2.728, 4.519, 6.506], [0.287, 5.09, 13.126], [0.227, 0.651, 5.833], [0.451, 7.987, 6.674], [4.494, 1.259, 5.37], [5.13, 1.603, 12.633], [9.04, 10.05, 9.845], [8.251, 4.471, 9.861], [3.172, 8.695, 8.945], [1.443, 1.654, 9.688], [6.428, 5.961, 10.944], [8.563, 2.838, 5.91], [0.693, 10.298, 14.913], [8.208, 5.837, 5.881], [4.927, 1.095, 10.015], [2.876, 1.287, 7.457], [2.595, 3.772, 13.462], [8.455, 3.114, 7.524], [5.592, 3.574, 5.776], [1.451, 7.092, 11.872], [9.53, 8.482, 6.12], [0.432, 0.506, 7.449], [6.58, 5.996, 5.833], [1.726, 0.815, 5.171], [3.463, 7.915, 10.34], [4.114, 5.325, 6.767], [0.811, 6.047, 8.46], [7.326, 1.817, 5.495], [8.487, 7.495, 13.787], [7.673, 6.472, 14.784], [0.985, 3.639, 13.323], [7.083, 7.444, 11.066], [1.43, 6.865, 7.208], [5.783, 1.83, 11.198], [1.761, 5.754, 6.057], [7.149, 4.514, 11.083], [0.472, 4.02, 9.945], [8.563, 4.352, 5.225], [3.879, 6.21, 12.483], [5.712, 1.647, 7.609], [6.106, 8.585, 11.605], [5.797, 2.002, 6.038], [9.429, 0.145, 12.469], [2.737, 7.598, 7.838], [9.898, 2.016, 5.529], [8.287, 3.007, 22.015], [9.761, 10.006, 23.4], [1.559, 4.74, 20.27], [9.762, 3.006, 23.4], [1.923, 8.256, 22.297], [9.093, 6.563, 19.47], [0.557, 4.754, 23.768], [3.036, 6.506, 22.012], [9.12, 2.952, 19.558], [5.758, 6.508, 21.818], [8.616, 1.257, 23.829], [3.364, 4.756, 23.826], [8.285, 6.509, 22.016], [4.299, 9.936, 18.014], [5.742, 6.47, 19.577], [0.415, 3.618, 16.583], [0.556, 8.257, 23.771], [2.438, 8.437, 16.564], [5.756, 10.006, 21.819], [5.723, 10.01, 19.628], [1.765, 10.172, 18.313], [0.581, 6.466, 19.618], [0.51, 3.005, 21.812], [5.805, 1.256, 23.775], [3.039, 3.006, 22.012], [8.616, 8.258, 23.829], [4.51, 3.005, 23.402], [3.038, 0.942, 16.19], [7.174, 1.257, 22.304], [3.363, 1.257, 23.825], [1.938, 3.125, 18.052], [1.638, 8.14, 20.2], [7.175, 4.757, 22.302], [7.769, 1.407, 14.608], [2.864, 8.345, 18.668], [8.552, 8.511, 18.626], [0.507, 10.005, 21.813], [4.709, 6.401, 17.605], [0.508, 6.507, 21.813], [8.617, 4.759, 23.828], [8.493, 1.182, 18.444], [7.172, 8.258, 22.305], [1.926, 4.754, 22.297], [1.853, 1.536, 20.101], [3.359, 4.762, 17.893], [3.046, 1.336, 18.398], [7.029, 4.806, 20.07], [4.507, 10.006, 23.403], [5.54, 8.514, 15.526], [7.119, 3.045, 18.036], [4.545, 4.836, 19.683], [8.458, 4.677, 18.466], [1.924, 1.257, 22.296], [9.761, 6.507, 23.4], [7.225, 6.57, 17.811], [5.805, 4.756, 23.773], [10.233, 2.007, 17.517], [4.508, 6.505, 23.402], [5.76, 3.005, 21.818], [5.721, 2.998, 19.545], [8.974, 4.333, 16.437], [7.064, 8.26, 20.121], [3.363, 8.256, 23.824], [0.021, 4.764, 18.337], [0.556, 1.257, 23.768], [4.407, 2.962, 17.969], [9.204, 10.131, 16.641], [4.545, 8.158, 19.787], [0.606, 3.043, 19.683], [3.035, 10.006, 22.013], [8.285, 10.007, 22.016], [5.804, 8.256, 23.778], [7.81, 4.218, 12.513], [2.433, 1.023, 14.095], [0.28, 2.988, 14.651], [6.051, 3.352, 10.765], [9.23, 0.114, 14.521], [7.032, 1.242, 20.091], [10.1, 7.461, 13.943], [9.35, 10.163, 19.337], [0.633, 9.518, 16.817], [7.064, 9.993, 18.13], [6.012, 10.026, 13.272], [7.566, 3.718, 14.62], [2.257, 6.422, 18.403], [1.976, 6.717, 14.438], [3.94, 9.604, 16.018], [10.423, 7.964, 17.896], [4.543, 1.223, 19.783], [6.108, 6.715, 16.112], [5.246, 5.188, 15.077], [3.401, 5.368, 14.299], [3.773, 9.94, 14.074], [8.246, 7.246, 12.216], [2.465, 4.612, 16.078]]}, "structure_after_r2SCAN": {"cell_angstrom": [10.5, 10.5, 29.0], "elements": "O O O Si O Si Si Si Si O O O Si O O Si O O Si O Si O O Si O Si O Si O Si O O O O O Si O O Si O Si O O O O O O Si O O O O O O O Si O Si Si Si Si O Si O O O O O Si O O O O Hf O Hf Hf O O O O O O O O O Hf Hf O O O Hf O Hf O O O O Hf O Hf O O O Hf O Hf Hf O O O O Hf Hf Hf O Hf Hf O Hf O O O Hf Hf Hf O O O Hf O Hf O O O O O O O O Hf O O O O Sn O O Sn O O O Sn O Nd Nd O O Sn O O Sn O Sn O O O", "tags": "10100111100101111100001100001000111111010101001000010001111010110101010022122122122221112121112222212211211121221221111211112212122111212111122211111111111111111111111", "positions_angstrom": [[2.887, 5.411, 10.03], [8.64, 5.703, 7.451], [2.027, 9.767, 9.157], [5.654, 4.928, 6.642], [6.681, 10.021, 8.751], [5.372, 0.395, 8.612], [1.311, 6.646, 13.23], [3.192, 6.596, 11.107], [1.662, 4.87, 9.143], [6.353, 4.644, 8.088], [8.553, 8.902, 7.333], [0.955, 2.454, 12.024], [1.719, 0.686, 8.432], [7.227, 1.079, 11.306], [8.665, 9.15, 14.05], [8.818, 0.769, 10.924], [4.347, 9.686, 8.257], [9.43, 2.134, 10.339], [2.967, 1.622, 5.863], [2.766, 3.223, 5.552], [8.082, 9.222, 8.831], [2.188, 3.916, 7.921], [7.872, 7.823, 9.619], [0.453, 2.587, 10.486], [8.873, 7.211, 5.304], [7.969, 4.474, 8.298], [9.904, 9.843, 5.292], [2.728, 4.519, 6.506], [0.931, 5.045, 13.031], [0.227, 0.651, 5.833], [0.451, 7.987, 6.674], [4.494, 1.259, 5.37], [5.073, 1.733, 12.613], [9.018, 10.159, 9.766], [8.284, 4.488, 9.857], [3.233, 8.7, 8.908], [1.46, 1.689, 9.642], [6.673, 6.033, 11.149], [8.563, 2.838, 5.91], [1.448, 10.823, 14.442], [8.208, 5.837, 5.881], [4.946, 1.139, 10.009], [2.876, 1.287, 7.457], [2.838, 3.291, 13.517], [8.455, 3.114, 7.524], [5.592, 3.574, 5.776], [1.78, 7.136, 11.764], [9.53, 8.482, 6.12], [0.432, 0.506, 7.449], [6.58, 5.996, 5.833], [1.726, 0.815, 5.171], [3.732, 7.894, 10.244], [4.114, 5.325, 6.767], [0.811, 6.047, 8.46], [7.326, 1.817, 5.495], [8.976, 7.606, 13.66], [8.075, 6.607, 14.595], [1.189, 3.481, 13.225], [7.44, 7.464, 11.155], [1.43, 6.865, 7.208], [5.785, 1.925, 11.149], [1.761, 5.754, 6.057], [7.291, 4.533, 11.157], [0.603, 4.113, 10.071], [8.563, 4.352, 5.225], [4.091, 5.894, 12.271], [5.712, 1.647, 7.609], [6.594, 8.645, 11.835], [5.797, 2.002, 6.038], [9.587, 0.321, 12.249], [2.737, 7.598, 7.838], [9.898, 2.016, 5.529], [8.948, 3.222, 21.652], [10.422, 10.221, 23.037], [2.364, 4.922, 19.779], [10.424, 3.221, 23.037], [2.585, 8.471, 21.934], [9.697, 6.792, 19.079], [1.218, 4.969, 23.404], [3.698, 6.721, 21.649], [9.691, 3.165, 19.237], [6.419, 6.723, 21.455], [9.277, 1.472, 23.465], [4.026, 4.971, 23.463], [8.946, 6.724, 21.653], [4.922, 10.15, 17.669], [6.334, 6.707, 19.279], [0.915, 3.802, 16.325], [1.217, 8.472, 23.407], [3.006, 8.632, 16.137], [6.418, 10.221, 21.456], [6.347, 10.212, 19.296], [2.416, 10.41, 17.83], [1.173, 6.697, 19.272], [1.172, 3.22, 21.449], [6.466, 1.471, 23.412], [3.7, 3.221, 21.648], [9.278, 8.473, 23.466], [5.172, 3.22, 23.039], [3.958, 1.272, 15.735], [7.835, 1.472, 21.941], [4.025, 1.472, 23.462], [2.473, 3.223, 17.728], [2.269, 8.358, 19.804], [7.837, 4.972, 21.939], [8.038, 1.436, 14.404], [3.484, 8.52, 18.293], [9.144, 8.735, 18.258], [1.169, 10.22, 21.45], [5.129, 6.653, 17.347], [1.17, 6.722, 21.45], [9.278, 4.974, 23.464], [9.052, 1.414, 18.156], [7.833, 8.473, 21.942], [2.587, 4.97, 21.934], [2.48, 1.709, 19.754], [3.732, 4.929, 17.917], [3.688, 1.541, 18.113], [7.622, 5.007, 19.73], [5.169, 10.221, 23.04], [6.096, 8.687, 15.237], [7.677, 3.268, 17.649], [5.133, 5.075, 19.409], [9.033, 4.913, 18.174], [2.586, 1.472, 21.933], [10.422, 6.722, 23.036], [7.696, 6.714, 17.519], [6.467, 4.971, 23.409], [10.761, 2.197, 17.22], [5.17, 6.72, 23.039], [6.421, 3.22, 21.455], [6.327, 3.221, 19.231], [9.524, 4.613, 16.166], [7.677, 8.478, 19.745], [4.024, 8.471, 23.461], [0.608, 4.923, 18.068], [1.217, 1.472, 23.404], [4.943, 3.219, 17.731], [9.904, 10.371, 16.149], [5.139, 8.39, 19.455], [1.188, 3.203, 19.375], [3.697, 10.222, 21.649], [8.946, 10.222, 21.652], [6.465, 8.471, 23.414], [7.997, 4.121, 12.526], [3.34, 1.292, 13.837], [0.319, 2.964, 14.478], [6.074, 3.462, 10.843], [9.8, 0.463, 14.226], [7.648, 1.463, 19.73], [10.571, 7.408, 13.914], [9.971, 10.367, 18.931], [1.264, 9.709, 16.397], [7.692, 10.221, 17.75], [6.644, 10.226, 13.309], [7.953, 3.754, 14.707], [2.709, 6.698, 17.935], [2.511, 6.76, 14.281], [4.527, 9.789, 15.722], [10.983, 8.204, 17.47], [5.178, 1.418, 19.467], [6.513, 6.838, 15.862], [5.704, 5.233, 14.849], [3.806, 5.278, 14.168], [4.251, 10.01, 13.738], [8.788, 7.273, 12.084], [2.928, 4.643, 15.856]]}, "notes_on_the_results": {"known_limit": "Where our DFT code holds a lanthanide's 4f shell in the core, it uses pslibrary's PAW files with an added f projector. That projector was set by agreement with VASP, so a repeat in VASP isn't wholly independent. "}, "run_times": ["melt and quench of 2 cells with the learned potential PET-MAD, 64 runs (167 atoms): 2,183 to 5,127 s each on 4 vCPUs (AMD EPYC, Intel Xeon).", "r²SCAN relaxation in our DFT code, 128 runs (167 atoms): 126 to 1,354 s each on 16 vCPUs (AMD EPYC, Intel Xeon).", "HSE06 single point in our DFT code, 3 runs (167 atoms): 932 to 1,155 s each on 16 vCPUs (Intel Xeon)."]}